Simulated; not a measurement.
{"formula": "HfPt9Ga2", "space_group": "P4/mmm", "property": "orbital make-up of the electronic states", "method": {"name": "r²SCAN, with Löwdin's projections of the states", "program": "our DFT code", "known_error": "In our tests on 61 crystals, our DFT code and VASP agreed within 0.05 eV on a centre and 1 point on a share nine times in ten, but another choice of orbitals often changes a share by 10 to 60% of itself, and typically moves a centre by 0.1 eV, or by 0.3 for an early metal's d and 0.7 for a metal's p."}, "notes": ["Our DFT code projects the states on free atoms' orbitals, made orthogonal by Löwdin's method, and our own script averages over energy, so counts and shares are approximate.", "A shell's centre is the mean energy of the middle 80% of its filled states, over all its element's atoms, and its marks are the means around their 10% and 90% points. Its count includes its share of the bonds, so a formally empty shell has one too.", "Energies are from the Fermi level, and states are counted down to −12 eV, or −17 for Hf 5d, Ga 4s and Ga 4p. A shell may have gaps between its marks, so its centre is a mean and needn't be a level. Weight in a distant band can pull a mark far out, and the centre too.", "Densities of states are of both spins, and are converged to about 5%, except beside narrow peaks and in dips. Those at the Fermi level are averaged over about 0.1 eV, so beside a steep edge they take in its tail.", "The rest of the states lies in shells that aren't named, such as most elements' outer s, or in no orbital, as between the atoms. Most metals' empty p shells aren't projected on, so their neighbours' counts and shares take in part of that weight.", "These states are calculated without spin–orbit coupling, which would split Hf 5d and Pt 5d."], "values": {"filled_shells": {"Hf 5d": {"electrons_per_atom": 2.9, "centre_eV": -3.89, "lower_mark_eV": -6.5, "upper_mark_eV": -1.1}, "Pt 5d": {"electrons_per_atom": 8.9, "centre_eV": -3.52, "lower_mark_eV": -6.0, "upper_mark_eV": -1.1}, "Ga 4s": {"electrons_per_atom": 1.3, "centre_eV": -6.87, "lower_mark_eV": -9.7, "upper_mark_eV": -1.0}, "Ga 4p": {"electrons_per_atom": 2.1, "centre_eV": -4.96, "lower_mark_eV": -7.8, "upper_mark_eV": -1.7}}, "states_at_the_fermi_level_per_eV_per_atom": 0.58, "mean_states_per_eV_per_atom_in_ranges_from_the_fermi_level": {"−1.5 to 0 eV": 0.77, "−0.3 to 0 eV": 0.66, "0 to 0.3 eV": 0.42, "0 to 1.5 eV": 0.23}, "shares_at_the_fermi_level_percent": {"Pt 5d": 88, "Ga 4p": 2, "Hf 5d": 2, "Ga 4s": 1, "the rest": 6}, "states_at_the_fermi_level_per_eV_per_atom_of_its_element": {"Hf 5d": 0.16, "Pt 5d": 0.68, "Ga 4s": 0.046, "Ga 4p": 0.085}}, "structure": {"cell": {"a": 3.952, "c": 11.777}, "sites": [["Hf", "1a", 0, 0, 0], ["Pt", "1c", 0.5, 0.5, 0], ["Pt", "2e", 0, 0.5, 0.5], ["Pt", "2h", 0.5, 0.5, 0.3352], ["Pt", "4i", 0, 0.5, 0.1698], ["Ga", "2g", 0, 0, 0.3398]], "relaxed_in": "r²SCAN", "starting_structure": "a calculated one, made by putting other elements into a structure from the Materials Project or the Crystallography Open Database and relaxing it with the learned potential PET-OMat"}, "ground_state": {"method": "r²SCAN", "program": "our DFT code", "energy_above_hull_meV_per_atom": 4, "magnetic_order": "none"}, "notes_on_the_results": {"notes": ["Within 1.5 eV of the Fermi level the density of states, per eV and atom and averaged over about 0.1 eV, is highest (1.14) at −1.15 eV. Within 1.5 eV of the Fermi level it is lowest (0.059) at +0.65 eV."]}, "run_times": {"this_property": ["Our DFT code, r²SCAN single point with density of states (12 atoms, 243 k-points, 1,734-point k-mesh for the density of states): 22 s on 16 vCPUs (AMD EPYC)."]}}